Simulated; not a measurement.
{"series": "Ions by the loss of Me from MMe2(OPh), in the gas", "what_changes": "the central atom, M", "about": "These values are gathered from the members' own records, and the series may have further members that aren't given here. A pair of members is compared in the methods that have both. The methods disagree on it if two put it in opposite orders, each by more than any stated margin, and it's otherwise too close to tell if one is within that margin. Signs are counted likewise. A percentage is null where the mean size is within the margin. Agreement between methods doesn't show that they're right.", "quantities": [{"quantity": "the threshold at 0 K of dissociative attachment, with the electron on what is lost, in eV", "methods_and_checks": ["A threshold is the least energy that an electron has to bring for the parts at rest, with no barrier or resonance calculated, and a negative one means that the step gives out energy. Single points in PySCF, in a triple-zeta basis with diffuse functions (quadruple zeta for CCSD(T)), on ωB97X-D3(BJ) structures, with a shared spin–orbit shift and, unless the value is vertical, zero-point energy. A member may never have been made. Each ion has the lowest form that any start reached. Other isomers weren't searched for, and may lie lower. Thresholds of attachment aren't checked against measurements."], "members": [{"member": "e⁻ + BMe2(OPh) → BMe(OPh) + CH3⁻", "ωB97M-V": 4.48, "PBE0-D3(BJ)": 4.39, "r²SCAN-D4": 4.23, "B2GP-PLYP-D3(BJ)": 4.41, "CCSD(T)": 4.38}, {"member": "e⁻ + AlMe2(OPh) → AlMe(OPh) + CH3⁻", "ωB97M-V": 3.61, "PBE0-D3(BJ)": 3.48, "r²SCAN-D4": 3.4, "B2GP-PLYP-D3(BJ)": 3.52, "CCSD(T)": 3.51}, {"member": "e⁻ + GaMe2(OPh) → GaMe(OPh) + CH3⁻", "ωB97M-V": 3.19, "PBE0-D3(BJ)": 3.19, "r²SCAN-D4": 3.09, "B2GP-PLYP-D3(BJ)": 3.22}, {"member": "e⁻ + InMe2(OPh) → InMe(OPh) + CH3⁻", "ωB97M-V": 2.68, "PBE0-D3(BJ)": 2.64, "r²SCAN-D4": 2.51, "B2GP-PLYP-D3(BJ)": 2.65}], "agreement": {"margin": 0.05, "all methods": {"on_each_member's_sign": {"agree": 4, "disagree": 0}, "on_each_pair's_order": {"agree": 6, "disagree": 0}}, "PBE0-D3(BJ) against ωB97M-V": {"on_each_member's_sign": {"agree": 4, "disagree": 0}, "on_each_pair's_order": {"agree": 6, "disagree": 0}, "mean_difference": -0.065, "mean_absolute_difference_as_percent_of_the_mean_size": 1.9, "mean_absolute_difference_in_changes_between_members_as_percent_of_their_mean_size": 7.6}, "r²SCAN-D4 against ωB97M-V": {"on_each_member's_sign": {"agree": 4, "disagree": 0}, "on_each_pair's_order": {"agree": 6, "disagree": 0}, "mean_difference": -0.183, "mean_absolute_difference_as_percent_of_the_mean_size": 5.2, "mean_absolute_difference_in_changes_between_members_as_percent_of_their_mean_size": 8.4}, "B2GP-PLYP-D3(BJ) against ωB97M-V": {"on_each_member's_sign": {"agree": 4, "disagree": 0}, "on_each_pair's_order": {"agree": 6, "disagree": 0}, "mean_difference": -0.04, "mean_absolute_difference_as_percent_of_the_mean_size": 1.6, "mean_absolute_difference_in_changes_between_members_as_percent_of_their_mean_size": 6.9}, "CCSD(T) against ωB97M-V": {"on_each_member's_sign": {"agree": 2, "disagree": 0}, "on_each_pair's_order": {"agree": 1, "disagree": 0}, "mean_difference": -0.1, "mean_absolute_difference_as_percent_of_the_mean_size": 2.5, "mean_absolute_difference_in_changes_between_members_as_percent_of_their_mean_size": 0.0}}}, {"quantity": "the threshold at 0 K of dissociative ionisation, in eV", "methods_and_checks": ["A threshold is the least energy that an electron has to bring for the parts at rest, with no barrier or resonance calculated, and a negative one means that the step gives out energy. Single points in PySCF, in a triple-zeta basis with diffuse functions (quadruple zeta for CCSD(T)), on ωB97X-D3(BJ) structures, with a shared spin–orbit shift and, unless the value is vertical, zero-point energy. A member may never have been made. Each ion has the lowest form that any start reached. Other isomers weren't searched for, and may lie lower. The check that follows covers only the members that are marked as within it. On 16 measured thresholds of dissociative ionisation (of halomethanes, three hydrides and three carbonyls), ωB97M-V is off by a mean of 0.25 eV (2.1%), which passes the limit of 3% that was set beforehand, as do its trends."], "members": [{"member": "e⁻ + BMe2(OPh) → BMe(OPh)⁺ + CH3 + 2 e⁻", "ωB97M-V": 10.09, "PBE0-D3(BJ)": 10.09, "r²SCAN-D4": 9.94, "B2GP-PLYP-D3(BJ)": 10.0, "CCSD(T)": 10.18}, {"member": "e⁻ + AlMe2(OPh) → AlMe(OPh)⁺ (rearranged) + CH3 + 2 e⁻", "note": "AlMe(OPh)⁺ has 2 new Al–C contacts at a bonding distance (2.11, 2.16 Å). So this value isn't comparable with an intact ion's.", "ωB97M-V": 9.86, "PBE0-D3(BJ)": 9.74, "r²SCAN-D4": 9.63, "B2GP-PLYP-D3(BJ)": 9.84, "CCSD(T)": 9.94}, {"member": "e⁻ + InMe2(OPh) → InMe(OPh)⁺ + CH3 + 2 e⁻", "ωB97M-V": 9.37, "PBE0-D3(BJ)": 9.24, "r²SCAN-D4": 9.1, "B2GP-PLYP-D3(BJ)": 9.26}], "agreement": {"margin": 0.05, "all methods": {"on_each_member's_sign": {"agree": 3, "disagree": 0}, "on_each_pair's_order": {"agree": 3, "disagree": 0}}, "PBE0-D3(BJ) against ωB97M-V": {"on_each_member's_sign": {"agree": 3, "disagree": 0}, "on_each_pair's_order": {"agree": 3, "disagree": 0}, "mean_difference": -0.0833, "mean_absolute_difference_as_percent_of_the_mean_size": 0.9, "mean_absolute_difference_in_changes_between_members_as_percent_of_their_mean_size": 18.1}, "r²SCAN-D4 against ωB97M-V": {"on_each_member's_sign": {"agree": 3, "disagree": 0}, "on_each_pair's_order": {"agree": 3, "disagree": 0}, "mean_difference": -0.217, "mean_absolute_difference_as_percent_of_the_mean_size": 2.2, "mean_absolute_difference_in_changes_between_members_as_percent_of_their_mean_size": 16.7}, "B2GP-PLYP-D3(BJ) against ωB97M-V": {"on_each_member's_sign": {"agree": 3, "disagree": 0}, "on_each_pair's_order": {"agree": 3, "disagree": 0}, "mean_difference": -0.0733, "mean_absolute_difference_as_percent_of_the_mean_size": 0.8, "mean_absolute_difference_in_changes_between_members_as_percent_of_their_mean_size": 12.5}, "CCSD(T) against ωB97M-V": {"on_each_member's_sign": {"agree": 2, "disagree": 0}, "on_each_pair's_order": {"agree": 1, "disagree": 0}, "mean_difference": 0.085, "mean_absolute_difference_as_percent_of_the_mean_size": 0.9, "mean_absolute_difference_in_changes_between_members_as_percent_of_their_mean_size": 4.3}}}, {"quantity": "the threshold at 0 K of dissociative attachment, with the electron on what remains, in eV", "methods_and_checks": ["A threshold is the least energy that an electron has to bring for the parts at rest, with no barrier or resonance calculated, and a negative one means that the step gives out energy. Single points in PySCF, in a triple-zeta basis with diffuse functions (quadruple zeta for CCSD(T)), on ωB97X-D3(BJ) structures, with a shared spin–orbit shift and, unless the value is vertical, zero-point energy. A member may never have been made. Each ion has the lowest form that any start reached. Other isomers weren't searched for, and may lie lower. Thresholds of attachment aren't checked against measurements."], "members": [{"member": "e⁻ + BMe2(OPh) → BMe(OPh)⁻ + CH3"}, {"member": "e⁻ + AlMe2(OPh) → AlMe(OPh)⁻ + CH3", "ωB97M-V": 2.15, "PBE0-D3(BJ)": 2.05, "r²SCAN-D4": 1.97, "B2GP-PLYP-D3(BJ)": 2.1, "CCSD(T)": 2.03}, {"member": "e⁻ + InMe2(OPh) → InMe(OPh)⁻ + CH3", "ωB97M-V": 0.5, "PBE0-D3(BJ)": 0.43, "r²SCAN-D4": 0.25, "B2GP-PLYP-D3(BJ)": 0.39}]}]}